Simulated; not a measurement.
{"formula": "AmAsO4", "space_group": "I4_1/a", "property": "electric field gradients and quadrupole couplings", "method": {"name": "r²SCAN", "program": "dft", "known_error": "In our tests on 74 crystals, none a known magnet or with a U, 83 quadrupole couplings lay typically 10% from the measured ones, but small ones can be far off, and in four salts with nearly degenerate d orbitals Fe's Mössbauer splittings were mostly 1.6 to 3 times too large."}, "notes": ["The gradients are for atoms at rest. Vzz is the tensor's principal value of largest size. A coupling is the size of eQVzz/h, for the isotope's tabulated quadrupole moment Q (Stone, IAEA, INDC(NDS)-0833, 2021).", "Spin–orbit coupling is left out, which can move the gradients at and beside Am. In our tests it moved some heavy elements' by next to nothing, and Bi's in Bi₂Se₃ by over half.", "The gradients are those of the magnetic state, whose order, uneven filling of the orbitals or slight distortion can give a site a gradient or an asymmetry that the structure's symmetry forbids. Where it makes a site's atoms differ, the largest is given. An NQR line leaves out the hyperfine field of that order, which would split it.", "The remaining notes are on the crystal's structure and ground state.", "Nearly all the compounds of Am from which the hull is built are copies of like elements' compounds, so a missing competing phase is likelier than usual.", "A partly filled 5f shell has several states in r²SCAN, and a calculation can end in one that is up to 0.1 eV per atom above the lowest, with another gap and another ranking of the magnetic orders. In our tests against measurement, r²SCAN bound trivalent americium too weakly, by about 0.8 eV for each Am atom, and tetravalent by 0.4. So it can make americium divalent where it really isn't.", "The ground state's moments on americium are the spins alone, without the orbital moments that spin–orbit coupling brings. In trivalent americium, the usual kind, the orbital moment cancels the spin, so americium may really have no moment.", "r²SCAN puts the filled 5f levels of americium too high and the empty ones too low, so the real gap may be much wider than r²SCAN's, as it was by 1.5 to 2 eV in our tests of three dioxides.", "The ground state's two gaps alone don't show whether spin–orbit coupling has inverted the bands.", "With spin–orbit coupling a gap in r²SCAN is usually too narrow, unless the bands are inverted, so it needn't be nearer the real one than the gap without.", "r²SCAN can choose the wrong magnetic order, or give one to a crystal that really has none."], "structure": {"origin_choice": 2, "cell": {"a": 5.124, "c": 11.502}, "sites": [["Am", "4a", 0, 0.25, 0.125], ["As", "4b", 0, 0.25, 0.625], ["O", "16f", 0.1376, 0.0059, 0.704]], "relaxed_in": "r²SCAN", "starting_structure": "a guess, made by putting other elements into another crystal's structure, with its cell estimated from like compounds, by learned potentials and a fit to DFT's volumes"}, "values": {"sites": {"Am": {"Vzz_1e21_V_per_m2": null}, "As": {"Vzz_1e21_V_per_m2": 3.24, "asymmetry": 0.0, "Vzz_axis": "along c", "isotope": "75As", "quadrupole_coupling_size_MHz": 24.3, "highest_NQR_line_MHz": 12.2}, "O": {"Vzz_1e21_V_per_m2": 13.6, "asymmetry": 0.24, "isotope": "17O", "quadrupole_coupling_size_MHz": 8.39, "highest_NQR_line_MHz": 2.49}}}, "ground_state": {"method": "r²SCAN", "program": "dft", "energy_above_hull_meV_per_atom": 0, "magnetic_order": "antiferromagnetic"}, "notes_on_the_results": {"notes": ["In 10²¹ V/m², Vzz comes out as −10.8 (asymmetry 0.00) at Am. That isn't given as a value, since the f shell may be partly filled, and this calculation can't be relied on for which of its orbitals are filled.", "By Löwdin's projections, As's p orbital along the axis of Vzz holds 0.65 electrons, and the two across it 0.66 each on average. These counts move charge from anions to cations, so they compare only between sites with like neighbours, and to about 0.03 electron. In our tests an imbalance of under 0.2 electron followed the gradient poorly."]}, "run_times": {"this_property": ["r²SCAN single point with electric field gradients (12 atoms, 256 k-points, spin-polarised): 1.9 min on 4 vCPUs (Intel Xeon).", "r²SCAN single point (12 atoms, 256 k-points, spin-polarised): 2.0 min on 4 vCPUs (Intel Xeon).", "Together these used 15 vCPU-minutes."]}}